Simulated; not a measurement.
{"formula": "SrCN2", "space_group": "R-3m", "property": "quasiparticle band gap", "method": {"name": "G₀W₀ from r²SCAN, without phonons or spin–orbit coupling, but for the values that name the coupling", "program": "dft", "known_error": "In our tests on 44 semiconductors without heavy atoms, none an oxide, G₀W₀ from r²SCAN missed the measured band gap by 0.15 eV on average, and was more often too wide."}, "notes": ["For the gap with spin–orbit coupling, each band edge is moved as the coupling moves it in r²SCAN.", "Excitons absorb light below this gap: by some tens of meV in a covalent semiconductor, by up to several tenths of an eV in an oxide, and by 1 to 4 eV where molecular ions or separate groups, such as NO₂⁻ or VO₄³⁻, hold them.", "The DFT code gives the quasiparticle levels, and our own scripts extrapolate them in plane waves and k-points and interpolate them onto a denser mesh of k-points.", "Coordinates of k are in the reciprocal axes of the conventional cell."], "values": {"band_gap_eV": 5.51, "gap_type": "indirect", "valence_top_at": "zone-boundary point k = (0, 0, 1.5)", "conduction_bottom_at": "Γ", "least_direct_gap_eV": 6.48, "least_direct_gap_at": "near k = (0.02, 0, 0.67)", "numerical_error_eV": 0.06, "quasiparticle_weight_at_valence_top": 0.8, "quasiparticle_weight_at_conduction_bottom": 0.86, "gap_between_the_same_states_in_r²SCAN_eV": 3.55, "gap_between_the_same_states_with_bare_exchange_eV": 10.6, "band_gap_with_spin_orbit_eV": 5.5, "least_direct_gap_with_spin_orbit_eV": 6.48}, "structure": {"cell": {"a": 3.973, "c": 15.095}, "sites": [["Sr", "3a", 0, 0, 0], ["C", "3b", 0, 0, 0.5], ["N", "6c", 0, 0, 0.4185]], "relaxed_in": "r²SCAN", "starting_structure": "a measured one from the Crystallography Open Database"}, "ground_state": {"method": "r²SCAN", "program": "dft", "energy_above_hull_meV_per_atom": 0, "band_gap_eV": 3.55, "magnetic_order": "none"}, "notes_on_the_results": {"notes": ["On 128 k-points, with the screening and the empty bands cut off at 100 eV, G₀W₀'s gap is an unconverged 4.97 eV. Extrapolating the mesh, from 32 and 128 points, changes that by 0.00 eV. Extrapolating the basis, by runs with harder PAW files and cutoffs of up to 400 eV on a coarser mesh, and by a remainder that is fitted to higher cutoffs in small cells, changes it by +0.54 eV. The numerical error is about ±0.06 eV, mostly from the basis.", "Spin–orbit coupling changes r²SCAN's gap by under 0.02 eV."]}, "run_times": {"this_property": ["G₀W₀@r²SCAN quasiparticle energies with their ground state, 6 runs (4 atoms): from 3 s (2×2×2 k-mesh, 168 bands, 100 eV screening cutoff) to 16 s (2×2×2 k-mesh, 1,261 bands, 400 eV screening cutoff) on 4 vCPUs (AMD EPYC), summing to 43 s.", "r²SCAN single point with band energies, 2 runs (4 atoms, 196 k-points): 4 s (bands at 12 k-points) and 4 s (bands at 1 k-point) on 4 vCPUs (AMD EPYC).", "r²SCAN+SOC single point with band energies (4 atoms, 196 k-points, with a search for the band edges over many further k-points): 10 s on 4 vCPUs (AMD EPYC).", "Together these used 4.1 vCPU-minutes."]}}